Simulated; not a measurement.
{"material": "Ru", "space_group": "P6_3/mmc (194)", "method": "Plane-wave PAW DFT in our DFT code, on a perfect, fully ordered crystal, which may really be disordered, or stable only at another pressure or temperature. The main method, r²SCAN, relaxed it at 0 K within its space group, and searched its primitive cell for a lower electronic or magnetic state. Its Fermi surface is in r²SCAN, PBEsol, LAK (the meta-GGA of Lebeda, Aschebrock and Kümmel), HSE06 and r²SCAN with spin–orbit coupling, all from that structure and any moments, with no further search. Spin–orbit coupling is left out unless it's named. The interpolated bands were cut into sheets at a row of energies, for a thermal mean at 295 K, and Chambers's formula was summed over the electrons' semiclassical orbits on them, without magnetic breakdown. Except in any section on phonons, the scattering isn't calculated. Every state is assumed to have either the same mean free path λ or the same relaxation time, whose size then cancels from the weak-field Hall coefficient. In r²SCAN with spin–orbit coupling the sheets are the program's coarser ones, since the run with the usual ones failed. The Hall tensors for assumed scattering in r²SCAN with spin–orbit coupling, at 295 K, and any bands' parts of them, come instead from further runs, in which our own code summed the weak-field limit of Chambers's formula over the sheets' triangles, with no orbits. Those sheets were cut at the usual accuracy, though in r²SCAN with spin–orbit coupling without the program's optional refinement.", "definitions": "The Hall tensor R is that of E = (R B) × J, and is negative for electrons. Its mean is a third of its trace. The Hall density is 1/|eR|, from that mean, and counts the carriers only for a single round pocket. ρλ is the resistivity times an equal path, and its mean is that of the mean conductivity. The Hall mobility is the size of the mean R over the mean resistivity, so in an anisotropic metal it mixes directions. It's left out where the anisotropy is extreme, or puts it above the mobility for every choice of axes. The ballistic conductance is per area of the named plane. x lies along a, y in the plane of a and b, and z at right angles to both.", "tests": "Our tests, as shares of a Hall tensor's largest component (or of 0.5e-10 m³/C, if that is more), for assumed scattering: in the main method, finer meshes and sheets moved about 4,000 metals' tensors at 0 K by a median 0.3%, about one in 100 by over 10%, and the worst by 56%. Our own sum over the triangles stands in for the orbits where the usual sheets failed, where ρλ differs over tenfold between directions, or where the tensors at 0 and 295 K lie very far apart. In PBEsol, VASP with BoltzTraP2 repeated 131 cells of up to 8 atoms within a median 2.5% for equal paths and 5% for equal times, though a tenth were over about 20% off, and the worst 73%. The finer settings moved the mean transverse magnetoresistance at 100 T nm by a median 0.3% of itself and up to 20%, where it's over 0.001%. HSE06's k-mesh is twice as coarse as the others', and neither it nor the phonons' meshes were tested.", "lab_check": "Our Hall coefficients missed their lab check, which was fixed beforehand for equal paths. In 16 nonmagnetic elements at room temperature, the main method's differed from the measured ones by a median 59%, and had the wrong sign in 5 of the 14 that aren't near zero. For equal times they differed by 41%, with one of those signs wrong and another value near zero, and with the phonons' own scattering by 24% (in 15), with none wrong. Most of the measurements were taken at second hand, and one doubtful one was left out.", "series": ["Wiring metals, liners' compounds and the leading candidates: Hall coefficients", "Elemental metals: Hall coefficients"], "doubts": ["Some of these results are doubtful; see the notes after them."], "with_the_phonons'_scattering": {"method": "The linearised Boltzmann equation was solved at 295 K, at each functional's own 0 K lattice and without spin–orbit coupling, with harmonic phonons and their couplings from density-functional perturbation theory. It leaves out thermal expansion, anharmonicity, defects and all other scattering. The mean free path is ρλ over the resistivity, averaged over three axes.", "by_method": {"r²SCAN": {"Hall_coefficient_1e-10_m3_C": {"field along a": 1.86, "field along c": 1.93, "mean": 1.88}, "resistivity_uohm_cm": {"along a": 7.01, "along c": 5.39, "mean": 6.37}, "mean_free_path_nm": 7.24, "Hall_mobility_cm2_V_s": 30.0, "cell_lengths_A": [2.704, 2.704, 4.262]}, "PBEsol": {"Hall_coefficient_1e-10_m3_C": {"field along a": 1.76, "field along c": 1.8, "mean": 1.77}, "resistivity_uohm_cm": {"along a": 6.51, "along c": 5.02, "mean": 5.92}, "mean_free_path_nm": 7.75, "Hall_mobility_cm2_V_s": 30.0, "cell_lengths_A": [2.691, 2.691, 4.248]}, "RPBE": {"Hall_coefficient_1e-10_m3_C": {"field along a": 1.9, "field along c": 1.96, "mean": 1.92}, "resistivity_uohm_cm": {"along a": 7.65, "along c": 5.91, "mean": 6.96}, "mean_free_path_nm": 6.77, "Hall_mobility_cm2_V_s": 28.0, "cell_lengths_A": [2.734, 2.734, 4.312]}}, "the_resistivity's_lab_check": "This method passed its lab check on elemental metals. At room temperature the main method differed from the measured phonon-limited resistivities of 7 nonmagnetic cubic metals by 8% on average (6 too low), and gave no value for one hexagonal one. In the one magnet, whose scattering by spins it leaves out, it was 55% too low. It differed from less certain values for Ru by 13% on average (all too low)."}, "Hall_coefficient_at_295_K_for_assumed_scattering_1e-10_m3_C": {"r²SCAN": {"equal_mean_free_paths": {"field along a": 0.357, "field along c": 0.053, "mean": 0.255}, "equal_relaxation_times": {"field along a": 0.953, "field along c": 0.829, "mean": 0.912}}, "PBEsol": {"equal_mean_free_paths": {"field along a": 0.352, "field along c": 0.046, "mean": 0.25}, "equal_relaxation_times": {"field along a": 0.936, "field along c": 0.808, "mean": 0.894}}, "LAK": {"equal_mean_free_paths": {"field along a": 0.361, "field along c": 0.055, "mean": 0.259}, "equal_relaxation_times": {"field along a": 0.969, "field along c": 0.845, "mean": 0.928}}, "HSE06": {"equal_mean_free_paths": {"field along a": 0.36, "field along c": 0.04, "mean": 0.253}, "equal_relaxation_times": {"field along a": 0.869, "field along c": 0.724, "mean": 0.82}}, "r²SCAN with spin–orbit coupling": {"equal_mean_free_paths": {"field along a": 0.346, "field along c": 0.057, "mean": 0.25}, "equal_relaxation_times": {"field along a": 0.93, "field along c": 0.771, "mean": 0.877}}}, "its_mean_for_equal_paths": {"sign": "All 5 methods with a value have it positive, though they share that assumption.", "range_across_methods_1e-10_m3_C": 0.009, "as_percent_of_their_mean_size": 3.6}, "from_that_mean": {"r²SCAN": {"sign": "as of holes", "Hall_density_1e22_per_cm3": 24.4, "Hall_density_per_atom": 3.3, "Hall_mobility_for_each_nm_of_path_cm2_V_s": 0.555}, "PBEsol": {"sign": "as of holes", "Hall_density_1e22_per_cm3": 24.9, "Hall_density_per_atom": 3.37, "Hall_mobility_for_each_nm_of_path_cm2_V_s": 0.541}, "LAK": {"sign": "as of holes", "Hall_density_1e22_per_cm3": 24.1, "Hall_density_per_atom": 3.25, "Hall_mobility_for_each_nm_of_path_cm2_V_s": 0.565}, "HSE06": {"sign": "as of holes", "Hall_density_1e22_per_cm3": 24.7, "Hall_density_per_atom": 3.33, "Hall_mobility_for_each_nm_of_path_cm2_V_s": 0.544}, "r²SCAN with spin–orbit coupling": {"sign": "as of holes", "Hall_density_1e22_per_cm3": 25.0, "Hall_density_per_atom": 3.37, "Hall_mobility_for_each_nm_of_path_cm2_V_s": 0.537}}, "by_band_in_r²SCAN_for_equal_paths": {"about": "The bands near the Fermi level, upwards in energy, but for those with next to no part. Two that a screw axis sticks together on a face of the zone count as one.", "bands": [{"percent_of_the_conductivity": 53.2, "part_of_the_mean_Hall_coefficient_1e-10_m3_C": 0.615}, {"percent_of_the_conductivity": 46.8, "part_of_the_mean_Hall_coefficient_1e-10_m3_C": -0.36}]}, "magnetoresistance": {"about": "The rise of the resistivity in a field, in % and to no finer than 0.001, for equal paths. It depends only on the field times the path. A mean is over fields and currents along x, y and z. These values have no lab check.", "transverse_mean": {"r²SCAN": {"100 T nm": 0.43, "1000 T nm": 15.0}, "PBEsol": {"100 T nm": 0.42, "1000 T nm": 15.0}, "LAK": {"100 T nm": 0.45, "1000 T nm": 15.0}, "HSE06": {"100 T nm": 0.44, "1000 T nm": 15.0}, "r²SCAN with spin–orbit coupling": {"100 T nm": 0.52, "1000 T nm": 17.0}}, "longitudinal_mean": {"r²SCAN": {"100 T nm": 0.096, "1000 T nm": 2.9}, "PBEsol": {"100 T nm": 0.092, "1000 T nm": 2.8}, "LAK": {"100 T nm": 0.1, "1000 T nm": 3.0}, "HSE06": {"100 T nm": 0.097, "1000 T nm": 2.9}, "r²SCAN with spin–orbit coupling": {"100 T nm": 0.07, "1000 T nm": 2.6}}, "in_r²SCAN_at_100_T_nm": {"field along x": {"current along x": 0.11, "current along y": 0.31, "current along z": 0.57}, "field along y": {"current along x": 0.31, "current along y": 0.11, "current along z": 0.58}, "field along z": {"current along x": 0.42, "current along y": 0.42, "current along z": 0.062}}}, "Fermi_surface": {"r²SCAN": {"rho_lambda_1e-16_ohm_m2": {"along a": 5.15, "along c": 3.79, "mean": 4.6}, "mean_speed_1e5_m_s": 7.59, "ballistic_conductance_1e15_S_m2": {"(0001)": 1.68, "(10-10)": 1.42, "(11-20)": 1.47, "(10-11)": 1.62}}, "PBEsol": {"rho_lambda_1e-16_ohm_m2": {"along a": 5.17, "along c": 3.82, "mean": 4.62}, "mean_speed_1e5_m_s": 7.31, "ballistic_conductance_1e15_S_m2": {"(0001)": 1.67, "(10-10)": 1.41, "(11-20)": 1.47, "(10-11)": 1.62}}, "LAK": {"rho_lambda_1e-16_ohm_m2": {"along a": 5.14, "along c": 3.78, "mean": 4.59}, "mean_speed_1e5_m_s": 7.61, "ballistic_conductance_1e15_S_m2": {"(0001)": 1.69, "(10-10)": 1.42, "(11-20)": 1.48, "(10-11)": 1.63}}, "HSE06": {"rho_lambda_1e-16_ohm_m2": {"along a": 5.23, "along c": 3.81, "mean": 4.65}, "mean_speed_1e5_m_s": 8.84, "ballistic_conductance_1e15_S_m2": {"(0001)": 1.68, "(10-10)": 1.4, "(11-20)": 1.45, "(10-11)": 1.6}}, "r²SCAN with spin–orbit coupling": {"rho_lambda_1e-16_ohm_m2": {"along a": 5.19, "along c": 3.85, "mean": 4.65}, "mean_speed_1e5_m_s": 7.47, "ballistic_conductance_1e15_S_m2": {"(0001)": 1.66, "(10-10)": 1.41, "(11-20)": 1.46, "(10-11)": 1.61}}}, "at_0_K": {"Hall_coefficient_1e-10_m3_C": {"r²SCAN": {"equal_mean_free_paths": {"field along a": 0.357, "field along c": 0.053, "mean": 0.255}, "equal_relaxation_times": {"field along a": 0.953, "field along c": 0.83, "mean": 0.912}}}, "largest_change_of_a_component_with_finer_meshes_and_sheets_in_r²SCAN": {"equal_mean_free_paths": {"1e-10_m3_C": 0.0, "percent_of_the_largest_component": 0.1}, "equal_relaxation_times": {"1e-10_m3_C": 0.001, "percent_of_the_largest_component": 0.1}}}, "second_code": {"method": "VASP 6.6.1's PBEsol bands on the same structure, interpolated by BoltzTraP2 and summed at 295 K by our own code. That interpolation converges slowly where bands cross, so its values on a coarser mesh are given too.", "Hall_coefficient_1e-10_m3_C_from_11726_distinct_k_points": {"equal_mean_free_paths": {"field along a": 0.332, "field along c": 0.069, "mean": 0.244}, "equal_relaxation_times": {"field along a": 0.887, "field along c": 0.798, "mean": 0.857}}, "Hall_coefficient_1e-10_m3_C_from_5270_distinct_k_points": {"equal_mean_free_paths": {"field along a": 0.348, "field along c": 0.057, "mean": 0.251}, "equal_relaxation_times": {"field along a": 0.936, "field along c": 0.783, "mean": 0.885}}, "largest_difference_from_dft's_PBEsol_as_percent_of_its_largest_component": {"equal_mean_free_paths": 6.3, "equal_relaxation_times": 5.3}}, "copper_calculated_likewise": {"Hall_coefficient_at_295_K_1e-10_m3_C": {"with_the_phonons'_scattering": {"r²SCAN": -0.399, "PBEsol": -0.389, "RPBE": -0.477}, "equal_mean_free_paths": {"r²SCAN": -0.357, "PBEsol": -0.358, "LAK": -0.35, "HSE06": -0.375}, "equal_relaxation_times": {"r²SCAN": -0.452, "PBEsol": -0.453, "LAK": -0.444, "HSE06": -0.472}}, "transverse_magnetoresistance_at_100_T_nm_percent": {"r²SCAN": 0.027, "PBEsol": 0.027, "LAK": 0.027, "HSE06": 0.028}}, "structure_in_r²SCAN": {"conventional_cell": {"lengths_A": [2.7041, 2.7041, 4.2623], "angles_deg": [90.0, 90.0, 120.0]}, "primitive_vectors_A": [[2.7041, 0.0, 0.0], [-1.3521, 2.3418, 0.0], [0.0, 0.0, 4.2623]], "fractional_sites": [["Ru", 0.3333, 0.6667, 0.25], ["Ru", 0.6667, 0.3333, 0.75]]}, "notes_on_the_results": {"doubts": ["In HSE06 the program warned of a possible lower state, with a gap or unpaired spins, though true metals can get that warning too. None was searched for."]}, "run_times": ["r²SCAN relaxation of the crystal, with a search for lower electronic states, in our DFT code (2 atoms): 27 s on 16 vCPUs (AMD EPYC).", "r²SCAN Fermi sheets at 295 K, with their orbits in a magnetic field, in our DFT code (2 atoms): 103 s on 16 vCPUs (AMD EPYC).", "r²SCAN Fermi sheets at 0 K, with their orbits in a magnetic field, in our DFT code, 2 runs (2 atoms): 16 to 42 s each on 16 vCPUs (AMD EPYC, Intel Xeon).", "PBEsol Fermi sheets at 295 K, with their orbits in a magnetic field, in our DFT code (2 atoms): 268 s on 16 vCPUs (Intel Xeon).", "LAK Fermi sheets at 295 K, with their orbits in a magnetic field, in our DFT code (2 atoms): 352 s on 16 vCPUs (Intel Xeon).", "HSE06 Fermi sheets at 295 K, with their orbits in a magnetic field, in our DFT code (2 atoms): 330 s on 16 vCPUs (Intel Xeon).", "r²SCAN with spin–orbit coupling Fermi sheets at 295 K, with their orbits in a magnetic field, in our DFT code, in which at least one calculation stopped for want of memory: 174 s on 16 vCPUs (Intel Xeon).", "r²SCAN with spin–orbit coupling Fermi sheets at 295 K, with their orbits in a magnetic field, in our DFT code (2 atoms): 27 s on 16 vCPUs (AMD EPYC).", "r²SCAN phonons and their Hall coefficient, in our DFT code (2 atoms): 1,702 s on 32 vCPUs (Intel Xeon).", "PBEsol relaxation of the crystal, with a search for lower electronic states, in our DFT code (2 atoms): 21 s on 16 vCPUs (AMD EPYC).", "PBEsol phonons and their Hall coefficient, in our DFT code (2 atoms): 635 s on 32 vCPUs (Intel Xeon).", "RPBE relaxation of the crystal, with a search for lower electronic states, in our DFT code (2 atoms): 22 s on 16 vCPUs (AMD EPYC).", "RPBE phonons and their Hall coefficient, in our DFT code (2 atoms): 338 s on 32 vCPUs (Intel Xeon).", "r²SCAN with spin–orbit coupling Fermi sheets at 295 K, for the sum over their triangles, in our DFT code (2 atoms): 23 s on 16 vCPUs (AMD EPYC)."]}